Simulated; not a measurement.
{"material": "amorphous Co₅₇B₃₄P₉", "nominal_atomic_percent": {"B": 34.0, "Co": 57.0, "P": 9.0}, "how_its_cells_were_made": "The learned potential PET-OMat-S 1.0 cooled 4 melts of about 100 atoms (starting temperature 2300 to 2500 K) at 62 to 68 K/ps, with its pressure corrected to DFT's, to 45% of their starting temperature, and then to 300 K in a few ps. VASP, in r²SCAN at one k-point, with collinear spin from a ferromagnetic start, then relaxed each glass's atoms and volume at 0 K. So fast a quench leaves more disorder than a real glass has, and the composition may really crystallise or unmix.", "cell": "Number 2 of 4. One cell's values scatter about the glass's.", "atoms_in_the_cell": {"B": 34, "Co": 57, "P": 9}, "structure": {"method": "A learned potential's quench, relaxed in r²SCAN by VASP.", "cubic_cell_side_angstrom": 9.626, "positions_angstrom": {"B": [[0.85, 9.44, 1.16], [4.81, 0.46, 1.59], [9.61, 5.3, 7.1], [4.53, 0.07, 3.32], [3.72, 8.0, 5.76], [8.74, 5.34, 4.39], [8.47, 9.59, 3.56], [5.03, 5.03, 5.93], [6.71, 5.01, 6.66], [0.11, 0.65, 4.65], [2.38, 0.53, 7.39], [1.01, 3.46, 9.17], [1.96, 2.06, 8.15], [9.58, 9.0, 9.26], [5.42, 0.76, 8.24], [5.12, 2.55, 8.67], [6.73, 3.36, 9.31], [9.13, 6.05, 8.6], [8.59, 8.88, 7.68], [2.33, 7.42, 8.22], [3.16, 2.26, 1.48], [3.47, 2.58, 5.39], [5.5, 0.81, 6.37], [7.04, 7.7, 5.42], [2.67, 5.48, 4.71], [2.0, 4.35, 3.52], [2.01, 3.54, 5.11], [3.97, 8.88, 0.16], [1.88, 0.4, 4.1], [6.68, 3.37, 1.5], [3.68, 3.62, 2.47], [1.67, 5.63, 1.02], [6.75, 6.13, 8.26], [8.44, 6.58, 1.56]], "Co": [[0.39, 0.83, 7.79], [1.82, 3.81, 1.59], [7.99, 4.43, 8.1], [4.62, 8.06, 1.95], [8.65, 8.78, 1.64], [9.39, 4.86, 0.62], [7.95, 7.51, 9.22], [3.1, 6.93, 0.34], [3.2, 5.69, 2.53], [3.76, 0.71, 5.1], [4.4, 6.45, 4.65], [7.74, 1.91, 2.57], [0.63, 8.42, 3.65], [2.55, 2.25, 3.53], [2.76, 0.21, 1.94], [0.47, 1.03, 2.7], [0.58, 5.86, 2.85], [6.85, 5.26, 0.5], [3.01, 3.55, 8.84], [6.52, 9.36, 2.94], [0.8, 5.11, 5.36], [2.03, 9.08, 9.14], [4.75, 3.53, 0.77], [8.72, 8.8, 5.69], [7.14, 1.12, 5.03], [8.15, 7.17, 3.53], [5.59, 4.65, 2.68], [1.5, 5.44, 8.54], [7.89, 0.37, 9.08], [1.9, 8.91, 5.91], [8.0, 6.6, 6.78], [5.39, 6.79, 6.85], [8.04, 4.57, 2.66], [8.21, 3.86, 5.73], [0.62, 3.4, 7.21], [0.22, 3.26, 3.87], [5.42, 4.45, 8.04], [6.19, 1.56, 0.55], [0.6, 7.24, 0.54], [3.88, 1.86, 7.23], [1.56, 1.67, 5.76], [8.75, 2.53, 9.22], [5.57, 3.08, 5.84], [6.64, 8.94, 7.21], [4.02, 4.11, 4.31], [6.71, 5.5, 4.74], [6.85, 2.04, 7.61], [2.56, 6.59, 6.44], [5.46, 7.49, 9.25], [5.41, 8.72, 5.11], [3.28, 4.19, 6.58], [3.12, 8.38, 3.88], [0.47, 7.61, 7.65], [4.06, 9.0, 7.52], [1.42, 1.71, 0.49], [5.12, 2.06, 2.91], [3.81, 1.21, 9.53]], "P": [[6.79, 3.21, 4.01], [9.45, 2.88, 1.66], [6.04, 7.24, 3.5], [0.55, 7.21, 5.39], [3.7, 5.79, 8.17], [8.91, 1.81, 6.23], [2.03, 7.53, 2.22], [6.6, 8.93, 0.82], [4.96, 6.03, 1.18]]}}, "density": {"method": "The volume that VASP's r²SCAN gave after the learned potential's quench.", "known_error": "Against 31 measured amorphous metals it was 3% high on average, and its root-mean-square error in a change was 9%.", "g_per_cm3": 7.46}}